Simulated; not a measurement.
{"formula": "Sr2TbAlSe5", "space_group": "Cmc2_1", "property": "point defect", "of": {"defect": "Li on Sr's site", "site": ["Sr", "4a", 0, 0.1168, 0]}, "method": {"name": "DD-RSH-CAM supercell at one k-point, with the atoms held where r²SCAN+rVV10 left them after a search in PBEsol, and corrected for its size", "program": "VASP 6.6.1, with our DFT code for the band gap and the permittivities, and pydefect 0.10.1 for the correction", "known_error": "Four deep acceptors' levels were 0.4 to 1.2 eV deeper than measured."}, "notes": ["Charges from +1 to −1 were calculated, in a supercell of 54 atoms whose images lie 11.0 Å apart. There, at one mean-value k-point, away from Γ, VASP relaxed eleven defect structures with PBEsol, and then, with r²SCAN+rVV10, the best at each charge that the defect held. A relaxation stops, often at its first step in the second functional, once it is predicted to gain under 4 meV more in the first or 8 meV in the second, and that gain is counted. One that runs out of steps may have up to 50 meV left. The size correction (after Kumagai and Oba) uses a static permittivity of 12.5 to 13.1 by axis. Of two sites it is on the one that is lowest at a charge of −1, by 0.01 eV in PBEsol. Its other charges were started only there, and on another site its levels may differ.", "This Li has no valence electron left to give once the defect's charge is −1, so at +1 the further holes are on the host's atoms. Only the nearest neighbours are listed, so longer bonds may be left out.", "The remaining notes are on the crystal's structure and ground state.", "Tb is calculated as trivalent, with its 4f electrons held in the core, so their moment and levels are left out. Its PAW file is pslibrary's, regenerated with an added f projector that was set by agreement with VASP.", "The gap in r²SCAN+rVV10 is usually too narrow, but the 4f levels that are left out, above all Pr's and Tb's, can really lie inside a wide gap, and make the real one narrower still."], "caution": "Some of these results are doubtful; see the notes after them.", "values": {"host_band_gap_eV": 2.89, "stable_charges": [1, -1], "transition_levels": [{"charges": "+1/-1", "above_valence_band_eV": 0.66, "below_conduction_band_eV": 2.24}]}, "structure": {"cell": {"a": 4.088, "b": 18.367, "c": 12.823}, "sites": [["Sr", "4a", 0, 0.1168, 0], ["Sr", "4a", 0, 0.1248, 0.3561], ["Tb", "4a", 0, 0.2064, 0.655], ["Al", "4a", 0, 0.4425, 0.2549], ["Se", "4a", 0, 0.0423, 0.6505], ["Se", "4a", 0, 0.2941, 0.0053], ["Se", "4a", 0, 0.3166, 0.3137], ["Se", "4a", 0, 0.356, 0.6761], ["Se", "4a", 0, 0.4975, 0.9148]], "relaxed_in": "r²SCAN+rVV10", "starting_structure": "a calculated one from the Alexandria database"}, "ground_state": {"method": "r²SCAN+rVV10", "program": "our DFT code", "energy_above_hull_meV_per_atom": 8, "magnetic_order_without_4f_moments": "none"}, "notes_on_the_results": {"notes": ["VASP then ran DD-RSH-CAM on three of the defect's structures and on the perfect cell, with the atoms held. Those are the states that were stable in r²SCAN or might become so, and the hybrid hasn't tested any other charge. The valence-band top is the perfect cell's highest level, moved by r²SCAN's step from its k-point to the true top, and the gap of 2.9 eV is DD-RSH-CAM's by our DFT code. The 4f electrons of Tb are held in the core, so any band edge, level or trapping that they would bring is left out. DD-RSH-CAM's share of exact exchange falls from 100% at short range to 18% at long range, which is the inverse of the crystal's electronic permittivity, and is half way between at 0.4 Å.", "As the Fermi level rises through the gap, the defect's charge goes from +1 to −1. (+1/−1) lies 0.66 eV above the valence-band top and 2.24 eV below the conduction-band bottom. It takes more than one electron at once (negative U), and there the charge 0 lies 0.13 eV higher.", "Counting from the valence-band top, the study from r²SCAN+rVV10's energies, in HSE06's gap of 2.5 eV, has (+1/0) unsettled at 0.03 eV; (0/−1) at 0.48 eV. That puts (0/−1) 1.98 eV below HSE06's conduction-band bottom. That study's energy at a charge of 0 isn't plain r²SCAN's, whose self-interaction tends to spread a carrier. The trapped hole's energy is taken from its orbital, as calculated in the same structure without that carrier.", "At a charge of −1, it has 5 Se at 2.68 to 3.18 Å, where Sr had 8 Se at 3.09 to 3.50 Å (of which 3 Se are now 4.02 to 4.24 Å away), and lies 1.0 Å off the site. At a charge of +1, it has 5 Se at 2.60 to 2.88 Å, where Sr had 8 Se at 3.09 to 3.50 Å (of which 3 Se are now 4.02 to 4.67 Å away), and lies 1.2 Å off the site, and 2 Se atoms have moved 0.8 Å towards the defect's site, and two Se have formed a bond of 2.43 Å.", "With self-interaction taken out, the study in r²SCAN traps a hole 0.48 eV from the valence-band top, at a charge of 0. Methods can differ by half an eV or more on such a carrier, even on one structure."]}, "run_times": {"this_property": ["Our DFT code, r²SCAN DFPT permittivity and Born charges with their ground state (18 atoms, 40 k-points, 384-point k-mesh for the field's response in a reduced basis): 11 min on 16 vCPUs (Intel Xeon).", "Our DFT code, RPA@r²SCAN dielectric matrix at one q-point with its ground state (18 atoms, 3 k-points, 2,008 empty bands, 150 eV screening cutoff): 4.6 min on 16 vCPUs (Intel Xeon).", "Our DFT code, DD-RSH-CAM single point (18 atoms, 20 k-points): 3.7 min on 16 vCPUs (Intel Xeon).", "Our DFT code, r²SCAN single point, 2 runs (18 atoms): 32 s (20 k-points) and 84 s (80 k-points) on 4 vCPUs (Intel Xeon).", "Our DFT code, r²SCAN single point with band energies (18 atoms, 20 k-points, bands at 48 k-points): 29 s on 16 vCPUs (Intel Xeon).", "Our DFT code, r²SCAN single point with band energies, 2 runs (18 atoms): 26 s (20 k-points, bands at 9 k-points) and 61 s (81 k-points, bands at 4 k-points) on 4 vCPUs (Intel Xeon).", "Our DFT code, HSE06 single point (18 atoms, 20 k-points): 3.3 min on 16 vCPUs (Intel Xeon).", "Our DFT code, r²SCAN DFPT Γ-point phonons, permittivity and Born charges with their ground state (18 atoms, 40 k-points, 384-point k-mesh for the field's response in a reduced basis): 40 min on 16 vCPUs (Intel Xeon).", "pydefect, finite-size charge corrections, 24 runs: 2 to 3 s each on 4 vCPUs (AMD EPYC), summing to 61 s.", "Its runs, timed or not, include those on the perfect crystal, and the semilocal search for the defect's structures."]}}